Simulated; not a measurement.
{"formula": "La2SiO4(CO3)", "space_group": "P-1", "property": "shifts of the vibrations at Γ with pressure", "method": {"name": "harmonic modes at Γ, from force constants by perturbation theory in r²SCAN, in cells with 2% less and more volume, with the shape and atoms relaxed", "program": "The DFT code, with our own scripts for the modes and their slopes", "known_error": "In our tests on 14 insulators without moments, half of 62 measured slopes, all under 10 cm⁻¹ per GPa, were met within 0.4, and nine in ten within 1.1."}, "notes": ["A Grüneisen parameter is −d ln ν/d ln V, and a slope is that times the frequency over the bulk modulus, both at zero pressure and 0 K.", "In our tests, two codes' Grüneisen parameters differed by up to 0.15 for lines above 170 cm⁻¹, and mostly by up to 0.4 for those from 90 to 150, and none under 90 was compared. For a line near 90 cm⁻¹ that pressure softens fast, they were −5.9 and −4.4.", "Polar modes are taken at their transverse frequencies.", "The cell's angles change too, so the axes' changes needn't add up to the volume's.", "The remaining notes are on the crystal's structure and ground state.", "The gap in r²SCAN is typically 20 to 30% too narrow, by our tests."], "values": {"highest_mode_slope_cm-1_per_GPa": 6.6, "highest_mode_gruneisen_parameter": 0.5, "least_gruneisen_parameter_of_modes_from_50_cm-1": -1.1, "modes": [{"frequency_cm-1": 65, "symmetry": "Ag", "allowed_in": "Raman", "gruneisen_parameter": 5.4, "slope_cm-1_per_GPa": 3.2, "kinetic_energy_and_motion": "La 80%, O 16%"}, {"frequency_cm-1": 68, "symmetry": "Au", "allowed_in": "infrared", "gruneisen_parameter": 1.3, "slope_cm-1_per_GPa": 0.8, "kinetic_energy_and_motion": "La 70%, O 27%"}, {"frequency_cm-1": 86, "symmetry": "Ag", "allowed_in": "Raman", "gruneisen_parameter": 0.9, "slope_cm-1_per_GPa": 0.7, "kinetic_energy_and_motion": "La 83%"}, {"frequency_cm-1": 93, "symmetry": "Ag", "allowed_in": "Raman", "gruneisen_parameter": 1.7, "slope_cm-1_per_GPa": 1.4, "kinetic_energy_and_motion": "La 79%, O 19%"}, {"frequency_cm-1": 112, "symmetry": "Au", "allowed_in": "infrared", "gruneisen_parameter": 1.8, "slope_cm-1_per_GPa": 1.8, "kinetic_energy_and_motion": "La 81%, O 17%"}, {"frequency_cm-1": 121, "symmetry": "Ag", "allowed_in": "Raman", "gruneisen_parameter": -0.1, "slope_cm-1_per_GPa": -0.1, "kinetic_energy_and_motion": "La 74%, O 19%"}, {"frequency_cm-1": 125, "symmetry": "Au", "allowed_in": "infrared", "gruneisen_parameter": 0.1, "slope_cm-1_per_GPa": 0.1, "kinetic_energy_and_motion": "La 59%, O 36%"}, {"frequency_cm-1": 128, "symmetry": "Ag", "allowed_in": "Raman", "gruneisen_parameter": -1.1, "slope_cm-1_per_GPa": -1.2, "kinetic_energy_and_motion": "O 77%"}, {"frequency_cm-1": 146, "symmetry": "Ag", "allowed_in": "Raman", "gruneisen_parameter": 0.6, "slope_cm-1_per_GPa": 0.8, "kinetic_energy_and_motion": "La 71%, O 20%"}, {"frequency_cm-1": 149, "symmetry": "Au", "allowed_in": "infrared", "gruneisen_parameter": 0.8, "slope_cm-1_per_GPa": 1.0, "kinetic_energy_and_motion": "O 53%, La 38%"}, {"frequency_cm-1": 156, "symmetry": "Ag", "allowed_in": "Raman", "gruneisen_parameter": 1.4, "slope_cm-1_per_GPa": 2.0, "kinetic_energy_and_motion": "La 58%, O 34%"}, {"frequency_cm-1": 163, "symmetry": "Au", "allowed_in": "infrared", "gruneisen_parameter": 1.0, "slope_cm-1_per_GPa": 1.5, "kinetic_energy_and_motion": "O 60%, La 34%"}, {"frequency_cm-1": 170, "symmetry": "Ag", "allowed_in": "Raman", "gruneisen_parameter": 1.46, "slope_cm-1_per_GPa": 2.2, "kinetic_energy_and_motion": "O 62%, La 32%"}, {"frequency_cm-1": 174, "symmetry": "Au", "allowed_in": "infrared", "gruneisen_parameter": 0.71, "slope_cm-1_per_GPa": 1.1, "kinetic_energy_and_motion": "O 68%, La 22%"}, {"frequency_cm-1": 186, "symmetry": "Ag", "allowed_in": "Raman", "gruneisen_parameter": 1.43, "slope_cm-1_per_GPa": 2.4, "kinetic_energy_and_motion": "O 57%, La 34%"}, {"frequency_cm-1": 195, "symmetry": "Au", "allowed_in": "infrared", "gruneisen_parameter": 2.41, "slope_cm-1_per_GPa": 4.2, "kinetic_energy_and_motion": "O 76%, La 15%; stretches La–O"}, {"frequency_cm-1": 198, "symmetry": "Ag", "allowed_in": "Raman", "gruneisen_parameter": 1.79, "slope_cm-1_per_GPa": 3.2, "kinetic_energy_and_motion": "O 78%; stretches La–O"}, {"frequency_cm-1": 204, "symmetry": "Au", "allowed_in": "infrared", "gruneisen_parameter": 1.31, "slope_cm-1_per_GPa": 2.4, "kinetic_energy_and_motion": "O 81%"}, {"frequency_cm-1": 219, "symmetry": "Au", "allowed_in": "infrared", "gruneisen_parameter": 2.42, "slope_cm-1_per_GPa": 4.8, "kinetic_energy_and_motion": "O 66%, Si 16%; shifts SiO₄ groups"}, {"frequency_cm-1": 220, "symmetry": "Ag", "allowed_in": "Raman", "gruneisen_parameter": 2.23, "slope_cm-1_per_GPa": 4.5, "kinetic_energy_and_motion": "O 66%, Si 17%; stretches La–O"}, {"frequency_cm-1": 224, "symmetry": "Ag", "allowed_in": "Raman", "gruneisen_parameter": 1.55, "slope_cm-1_per_GPa": 3.1, "kinetic_energy_and_motion": "O 86%"}, {"frequency_cm-1": 229, "symmetry": "Au", "allowed_in": "infrared", "gruneisen_parameter": 2.02, "slope_cm-1_per_GPa": 4.2, "kinetic_energy_and_motion": "O 72%, La 21%; stretches La–O"}, {"frequency_cm-1": 237, "symmetry": "Ag", "allowed_in": "Raman", "gruneisen_parameter": 1.52, "slope_cm-1_per_GPa": 3.3, "kinetic_energy_and_motion": "O 70%, La 16%; stretches La–O"}, {"frequency_cm-1": 237, "symmetry": "Au", "allowed_in": "infrared", "gruneisen_parameter": 1.54, "slope_cm-1_per_GPa": 3.3, "kinetic_energy_and_motion": "O 71%, La 19%; stretches La–O"}, {"frequency_cm-1": 249, "symmetry": "Au", "allowed_in": "infrared", "gruneisen_parameter": 1.34, "slope_cm-1_per_GPa": 3.0, "kinetic_energy_and_motion": "O 86%; turns SiO₄ groups"}, {"frequency_cm-1": 249, "symmetry": "Ag", "allowed_in": "Raman", "gruneisen_parameter": 2.05, "slope_cm-1_per_GPa": 4.6, "kinetic_energy_and_motion": "O 86%; turns SiO₄ groups"}, {"frequency_cm-1": 255, "symmetry": "Ag", "allowed_in": "Raman", "gruneisen_parameter": 0.9, "slope_cm-1_per_GPa": 2.1, "kinetic_energy_and_motion": "O 89%; turns SiO₄ groups"}, {"frequency_cm-1": 263, "symmetry": "Au", "allowed_in": "infrared", "gruneisen_parameter": 1.68, "slope_cm-1_per_GPa": 4.0, "kinetic_energy_and_motion": "O 84%; stretches La–O"}, {"frequency_cm-1": 264, "symmetry": "Ag", "allowed_in": "Raman", "gruneisen_parameter": 2.72, "slope_cm-1_per_GPa": 6.5, "kinetic_energy_and_motion": "O 75%; stretches La–O"}, {"frequency_cm-1": 278, "symmetry": "Au", "allowed_in": "infrared", "gruneisen_parameter": 1.19, "slope_cm-1_per_GPa": 3.0, "kinetic_energy_and_motion": "O 93%"}, {"frequency_cm-1": 302, "symmetry": "Ag", "allowed_in": "Raman", "gruneisen_parameter": 1.85, "slope_cm-1_per_GPa": 5.1, "kinetic_energy_and_motion": "O 89%; turns CO₃ groups"}, {"frequency_cm-1": 314, "symmetry": "Au", "allowed_in": "infrared", "gruneisen_parameter": 1.61, "slope_cm-1_per_GPa": 4.6, "kinetic_energy_and_motion": "O 96%; turns CO₃ groups"}, {"frequency_cm-1": 325, "symmetry": "Ag", "allowed_in": "Raman", "gruneisen_parameter": 2.68, "slope_cm-1_per_GPa": 7.9, "kinetic_energy_and_motion": "O 95%; turns CO₃ groups"}, {"frequency_cm-1": 359, "symmetry": "Ag", "allowed_in": "Raman", "gruneisen_parameter": 0.24, "slope_cm-1_per_GPa": 0.8, "kinetic_energy_and_motion": "O 99%; bends SiO₄ groups"}, {"frequency_cm-1": 401, "symmetry": "Ag", "allowed_in": "Raman", "gruneisen_parameter": 0.63, "slope_cm-1_per_GPa": 2.3, "kinetic_energy_and_motion": "O 94%; bends SiO₄ groups"}, {"frequency_cm-1": 420, "symmetry": "Au", "allowed_in": "infrared", "gruneisen_parameter": 0.5, "slope_cm-1_per_GPa": 1.9, "kinetic_energy_and_motion": "O 94%; bends SiO₄ groups"}, {"frequency_cm-1": 439, "symmetry": "Au", "allowed_in": "infrared", "gruneisen_parameter": 0.87, "slope_cm-1_per_GPa": 3.5, "kinetic_energy_and_motion": "O 94%; bends SiO₄ groups"}, {"frequency_cm-1": 473, "symmetry": "Au", "allowed_in": "infrared", "gruneisen_parameter": -0.16, "slope_cm-1_per_GPa": -0.7, "kinetic_energy_and_motion": "O 81%, Si 18%; bends SiO₄ groups"}, {"frequency_cm-1": 496, "symmetry": "Ag", "allowed_in": "Raman", "gruneisen_parameter": 0.07, "slope_cm-1_per_GPa": 0.3, "kinetic_energy_and_motion": "O 81%, Si 18%; bends SiO₄ groups"}, {"frequency_cm-1": 503, "symmetry": "Au", "allowed_in": "infrared", "gruneisen_parameter": 0.29, "slope_cm-1_per_GPa": 1.3, "kinetic_energy_and_motion": "O 71%, Si 28%; bends SiO₄ groups"}, {"frequency_cm-1": 517, "symmetry": "Ag", "allowed_in": "Raman", "gruneisen_parameter": 0.36, "slope_cm-1_per_GPa": 1.7, "kinetic_energy_and_motion": "O 73%, Si 26%; bends SiO₄ groups"}, {"frequency_cm-1": 519, "symmetry": "Au", "allowed_in": "infrared", "gruneisen_parameter": 0.5, "slope_cm-1_per_GPa": 2.4, "kinetic_energy_and_motion": "O 73%, Si 26%; bends SiO₄ groups"}, {"frequency_cm-1": 539, "symmetry": "Ag", "allowed_in": "Raman", "gruneisen_parameter": 0.45, "slope_cm-1_per_GPa": 2.2, "kinetic_energy_and_motion": "O 76%, Si 23%; bends SiO₄ groups"}, {"frequency_cm-1": 680, "symmetry": "Au", "allowed_in": "infrared", "gruneisen_parameter": 0.25, "slope_cm-1_per_GPa": 1.6, "kinetic_energy_and_motion": "O 90%; bends CO₃ groups"}, {"frequency_cm-1": 681, "symmetry": "Ag", "allowed_in": "Raman", "gruneisen_parameter": 0.23, "slope_cm-1_per_GPa": 1.4, "kinetic_energy_and_motion": "O 91%; bends CO₃ groups"}, {"frequency_cm-1": 720, "symmetry": "Au", "allowed_in": "infrared", "gruneisen_parameter": 0.32, "slope_cm-1_per_GPa": 2.1, "kinetic_energy_and_motion": "O 91%; bends CO₃ groups"}, {"frequency_cm-1": 721, "symmetry": "Ag", "allowed_in": "Raman", "gruneisen_parameter": 0.34, "slope_cm-1_per_GPa": 2.2, "kinetic_energy_and_motion": "O 93%; bends CO₃ groups"}, {"frequency_cm-1": 819, "symmetry": "Au", "allowed_in": "infrared", "gruneisen_parameter": 0.77, "slope_cm-1_per_GPa": 5.7, "kinetic_energy_and_motion": "O 67%, Si 33%; stretches Si–O antisymmetrically"}, {"frequency_cm-1": 826, "symmetry": "Ag", "allowed_in": "Raman", "gruneisen_parameter": 0.8, "slope_cm-1_per_GPa": 6.0, "kinetic_energy_and_motion": "O 72%, Si 28%; stretches Si–O"}, {"frequency_cm-1": 833, "symmetry": "Au", "allowed_in": "infrared", "gruneisen_parameter": 0.16, "slope_cm-1_per_GPa": 1.2, "kinetic_energy_and_motion": "O 64%, C 28%; stretches Si–O"}, {"frequency_cm-1": 834, "symmetry": "Ag", "allowed_in": "Raman", "gruneisen_parameter": 0.03, "slope_cm-1_per_GPa": 0.2, "kinetic_energy_and_motion": "C 49%, O 43%; bends CO₃ groups"}, {"frequency_cm-1": 840, "symmetry": "Au", "allowed_in": "infrared", "gruneisen_parameter": 0.05, "slope_cm-1_per_GPa": 0.4, "kinetic_energy_and_motion": "C 49%, O 45%; bends CO₃ groups"}, {"frequency_cm-1": 847, "symmetry": "Ag", "allowed_in": "Raman", "gruneisen_parameter": 0.29, "slope_cm-1_per_GPa": 2.2, "kinetic_energy_and_motion": "O 61%, C 27%; stretches Si–O"}, {"frequency_cm-1": 878, "symmetry": "Au", "allowed_in": "infrared", "gruneisen_parameter": 0.58, "slope_cm-1_per_GPa": 4.6, "kinetic_energy_and_motion": "O 58%, Si 42%; stretches Si–O antisymmetrically"}, {"frequency_cm-1": 885, "symmetry": "Ag", "allowed_in": "Raman", "gruneisen_parameter": 0.55, "slope_cm-1_per_GPa": 4.5, "kinetic_energy_and_motion": "O 57%, Si 42%; stretches Si–O antisymmetrically"}, {"frequency_cm-1": 925, "symmetry": "Au", "allowed_in": "infrared", "gruneisen_parameter": 0.83, "slope_cm-1_per_GPa": 7.0, "kinetic_energy_and_motion": "O 55%, Si 44%; stretches Si–O antisymmetrically"}, {"frequency_cm-1": 952, "symmetry": "Ag", "allowed_in": "Raman", "gruneisen_parameter": 0.78, "slope_cm-1_per_GPa": 6.7, "kinetic_energy_and_motion": "O 57%, Si 42%; stretches Si–O antisymmetrically"}, {"frequency_cm-1": 1109, "symmetry": "Au", "allowed_in": "infrared", "gruneisen_parameter": 0.36, "slope_cm-1_per_GPa": 3.6, "kinetic_energy_and_motion": "O 100%; stretches C–O symmetrically"}, {"frequency_cm-1": 1111, "symmetry": "Ag", "allowed_in": "Raman", "gruneisen_parameter": 0.34, "slope_cm-1_per_GPa": 3.5, "kinetic_energy_and_motion": "O 99%; stretches C–O symmetrically"}, {"frequency_cm-1": 1402, "symmetry": "Ag", "allowed_in": "Raman", "gruneisen_parameter": 0.36, "slope_cm-1_per_GPa": 4.6, "kinetic_energy_and_motion": "C 74%, O 26%; stretches C–O antisymmetrically"}, {"frequency_cm-1": 1436, "symmetry": "Au", "allowed_in": "infrared", "gruneisen_parameter": 0.25, "slope_cm-1_per_GPa": 3.3, "kinetic_energy_and_motion": "C 73%, O 26%; stretches C–O antisymmetrically"}, {"frequency_cm-1": 1460, "symmetry": "Au", "allowed_in": "infrared", "gruneisen_parameter": 0.5, "slope_cm-1_per_GPa": 6.6, "kinetic_energy_and_motion": "C 73%, O 27%; stretches C–O antisymmetrically"}, {"frequency_cm-1": 1466, "symmetry": "Ag", "allowed_in": "Raman", "gruneisen_parameter": 0.5, "slope_cm-1_per_GPa": 6.6, "kinetic_energy_and_motion": "C 74%, O 26%; stretches C–O antisymmetrically"}], "bulk_modulus_GPa": 110, "percent_change_of_axes_for_1_percent_of_volume": {"a": 0.37, "b": 0.26, "c": 0.34}}, "structure": {"cell": {"a": 6.751, "b": 6.759, "c": 7.028, "alpha": 94.42, "beta": 117.38, "gamma": 90.76}, "sites": [["La", "2i", 0.2177, 0.361, 0.2888], ["La", "2i", 0.2496, 0.0956, 0.7886], ["Si", "2i", 0.2471, 0.8502, 0.2711], ["C", "2i", 0.3155, 0.5969, 0.7666], ["O", "2i", 0.0141, 0.723, 0.1013], ["O", "2i", 0.1628, 0.0181, 0.3987], ["O", "2i", 0.1735, 0.7255, 0.7531], ["O", "2i", 0.2407, 0.4244, 0.6617], ["O", "2i", 0.3647, 0.9706, 0.1539], ["O", "2i", 0.4036, 0.6916, 0.4278], ["O", "2i", 0.475, 0.3613, 0.1201]], "relaxed_in": "r²SCAN", "starting_structure": "a guess, made by putting other elements into another crystal's structure, and relaxing or resizing it with learned potentials"}, "ground_state": {"method": "r²SCAN", "program": "dft", "energy_above_hull_meV_per_atom": 0, "magnetic_order": "none"}, "notes_on_the_results": {"notes": ["A separate calculation of its harmonic spectrum, by frozen waves, found no imaginary mode at its own wavevectors."]}, "run_times": {"this_property": ["r²SCAN relaxation in a fixed cell, 9 runs (22 atoms, 150 k-points): from 36 s (4 steps) to 83 s (6 steps) on 16 vCPUs (Intel Xeon), summing to 8.4 min.", "r²SCAN DFPT Γ-point phonons with their ground state, 3 runs (22 atoms, 48 k-points): 55 s to 1.7 min each on 16 vCPUs (Intel Xeon), summing to 3.7 min.", "Together these used 3.2 vCPU-hours."]}}